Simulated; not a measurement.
{"formula": "NaBaMoF6", "space_group": "P312", "property": "refractive index and optical absorption", "method": {"name": "r²SCAN+U by independent particles, moved to HSE06's gap, without excitons, local fields, phonons or spin–orbit coupling", "program": "dft", "known_error": "We have no test on magnets, and in our tests on 54 other crystals with direct gaps over 1.2 eV, it missed the refractive index measured below the gap by 3% on average."}, "notes": ["In a magnet one shift for all transitions is crude, and those within an ion's own shell, which colour many such crystals, are missing.", "The onsets share the error of HSE06's gap. In our one test on a magnet of a 4d or 5d metal HSE06's gap was about 2 eV wider than the measured one, and in 44 magnetic insulators of 3d metals it missed by 0.7 eV on average.", "The remaining notes are on the crystal's structure and ground state.", "The gap in r²SCAN+U may be too narrow, but a U on Mo or W can also open a gap in a crystal that is really a metal.", "r²SCAN+U can choose the wrong magnetic order, or give one to a crystal that really has none."], "caution": "Some of these results are doubtful; see the notes after them.", "structure": {"cell": {"a": 5.726, "c": 5.5}, "sites": [["Na", "1a", 0, 0, 0], ["Ba", "1d", "1/3", "2/3", 0.5], ["Mo", "1e", "2/3", "1/3", 0], ["F", "6l", 0.3609, 0.0409, 0.7893]], "relaxed_in": "r²SCAN+U (U = 2.7 eV on Mo)", "starting_structure": "a calculated one from the Alexandria database"}, "values": {"refractive_index_at_long_wavelengths": 1.49, "electronic_permittivity": 2.22, "refractive_index_at_589_nm": 1.5, "birefringence_at_long_wavelengths": 0.002, "birefringence_at_589_nm": 0.001, "abbe_number": 64, "onset_of_direct_absorption_at_1_per_μm_eV": 6.45, "onset_above_band_gap_eV": 2.05, "onset_of_direct_absorption_at_10_per_μm_eV": 8.43, "direct_absorption_at_589_nm_per_μm": 0, "efficiency_of_an_ideal_solar_cell_0.5_μm_thick_by_direct_absorption_percent": 0.0}, "ground_state": {"method": "r²SCAN+U", "program": "dft", "energy_above_hull_meV_per_atom": 8, "magnetic_order": "ferromagnetic", "kind_of_order_is_decided_in_this_method": false}, "notes_on_the_results": {"notes": ["Every transition is moved up by 0.03 eV, which makes the least direct gap 4.43 eV, as in HSE06. The band gap in HSE06 is 4.40 eV, and without phonons nothing is absorbed between the two.", "The transition across r²SCAN+U's least direct gap, at Γ, is forbidden or nearly so: its Kane energy 2|p|²/m is under 0.01 eV. No transition at that point up to 3.0 eV higher has a mean Kane energy of 1 eV.", "Direct absorption that is under 1 per μm, but can still matter in a thick piece, begins at the least direct gap of 4.43 eV.", "Some polarisation reaches 1 per μm at 5.44 eV, but from 5.49 to 6.43 eV none does, and only at 6.50 eV do they all. By axis, it is first reached at 6.44 eV across c and 5.44 eV along c. In between, the strongest absorption falls back to 0.08 per μm, at 5.68 eV.", "Up to 11 eV, the mean ε₂, smoothed by 0.1 eV, has peaks of 3.2 at 8.9 eV, 2.9 at 9.8 eV and 2.4 at 10.5 eV.", "A weaker band lies below the main absorption, and the onset at 1 per μm may be either's.", "The remaining notes are on the crystal's structure and ground state.", "The magnetic order is undecided, since the lowest states are too close to rank with confidence.", "The gap depends on the order: in r²SCAN+U and on the same k-points, another state, with opposed spins and no net moment, has a gap that is 0.14 eV wider."]}, "run_times": {"this_property": ["HSE06 single point with band energies (9 atoms, 4×4×4 k-mesh, bands at 3 k-points, spin-polarised): 38 s on 16 vCPUs (AMD EPYC).", "PBEsol+U single point (9 atoms, 3×3×3 k-mesh, spin-polarised): 6 s on 4 vCPUs (AMD EPYC).", "HSE06 single point (9 atoms, 4×4×4 k-mesh, spin-polarised): 27 s on 16 vCPUs (AMD EPYC).", "r²SCAN+U single point with independent-particle optics (9 atoms, 300 k-points, 150-point k-mesh for the optics, 81 bands, k·p interpolation between the k-points, spin-polarised): 89 s on 4 vCPUs (AMD EPYC).", "r²SCAN+U single point with independent-particle optics (9 atoms, 300 k-points, 1 k-point for the optics, 28 empty bands, spin-polarised): 73 s on 4 vCPUs (AMD EPYC).", "Together these used 29 vCPU-minutes."]}}